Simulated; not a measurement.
{"material": "amorphous InGaZnO₄", "defect": "Li in place of Zn", "method": "These results are calculated by density functional theory, in the hybrid HSE06 unless a key names another functional. The film is modelled by 6 periodic cells, with no surface, which were chosen from 8 for a low energy and a wide gap. First the learned potential PET-MAD-S 1.6 quenched them from the melt at about 60 K/ps, with springs to keep hot anions from pairing. r²SCAN then aged each by keeping whichever of over 100 local disturbances lowered it, and r²SCAN+rVV10 relaxed it to zero stress. Plain r²SCAN then relaxed its atoms once more. Each site is a random Zn atom of a cell. The film only relaxes about the defect, and isn't melted or annealed with it, so an impurity that was there during growth may be bonded otherwise. Our plane-wave PAW DFT code relaxed each charge at fixed volume and spin, first in r²SCAN (500 eV) from distorted starts and from the neighbouring charges' structures, and then in HSE06 (450 eV) from the best of those, at the k-point (¼, ¼, ¼), with Γ too for the band edges. Spin–orbit coupling and zero-point motion are left out. Charged cells have Kumagai and Oba's correction, and vertical levels that of Gake et al., both in our own code, with the film's dielectric constants from perturbation theory in r²SCAN, at Γ in one to three of its cells.", "known_error": "In our tests, mostly on vacancies, H and main-group guests in oxides and nitrides, a site's thermodynamic level in HSE06 moved by 0.05 eV in VASP at the same structures (root mean square), by 0.2 in a cell four times as large, and by 0.2 with 60% more starts, which moved a mean of six sites by 0.1. Most hardly moved, and a few by 1 eV or more. Those starts moved HSE06's vertical levels by 0.4 eV, and formation energies in both HSE06 and r²SCAN by 0.2, apart from two sites in Si₃N₄. Where we compared them, HSE06's gaps of such cells lay from about 1.5 eV under measured ones (SiO₂ and AlN) to about 1 over (Nb₂O₅), so whether a level near an edge is in a real film's gap isn't settled.", "check_against_measurements": "In HSE06, eleven vertical levels in amorphous oxides were 0.9 eV from measured absorption, photoemission and detrapping energies (root mean square), which misses our bar of 0.6, though an absorption also has the attraction that these leave out. The error in a change was 1.2 eV, against 2.1 for predicting none. HSE06's thermodynamic levels in two silicate glasses failed against redox potentials in melts: under 80% of pairs were in order, and changes were worse than predicting none. A melt compensates each charge and these cells don't, and the errors follow the defect's charge, by about 1 eV for each unit.", "definitions": "A level is the Fermi level at which two relaxed charges are equal in energy, whatever barrier lies between them. A vertical level keeps the atoms of its first charge, and has no attraction between electron and hole. Each method's edges are its own highest filled and lowest empty levels of the same cell with nothing added. They can be tail states, and they and the film's own traps can lie on the miscoordinated atoms that a fast quench leaves. U is the level at which a charge gains an electron less that at which it loses one. It is given only at sites where every carrier is on or beside the defect, and the spin on the Li changes in both steps with no bond between anions made or broken, so its mean needn't be the difference of the mean levels. A carrier counts as spread if under about half of it lies in a sphere of 15 atoms' volume. So small a cell can't hold a shallow, hydrogen-like state. A state with no unpaired electron is spin-restricted. Each method has its own state of each charge, which is the lowest that it found, except that one with a spread carrier has to be 0.7 eV lower to count, and one with a carrier trapped elsewhere 0.5 eV. Charges that weren't tried can be lower, as the film itself can trap further carriers. A bond is any contact within 0.45 Å of the covalent radii's sum that no third atom bridges at over 80°. Formation energies have the Fermi level at the method's own valence edge, and exchange atoms with bcc Li and hcp Zn. They leave out what the glass itself gained, where undoing the defect shows a gain. If the Li held all the change, its formal valence would be the charge plus 2. An atom's spin or share is that in its Voronoi cell.", "charges_tried": ["0", "−1"], "site": "6 of 6", "place_angstrom": [0.63, 10.22, 6.4], "bonds_of_the_Zn_that_was_there_in_r2scan": "O at 1.86, O at 1.94, O at 1.98, O at 1.99 Å", "the_host_cells_atoms_by_number_of_bonds_in_r2scan": {"Ga": {"4": 10, "5": 4, "6": 1}, "In": {"5": 8, "6": 7}, "O": {"3": 29, "4": 31}, "Zn": {"3": 1, "4": 10, "5": 4}}, "structure_before_relaxing_made_from_the_r2scan_host": {"lattice_angstrom": [[10.852, 0.009, 0.116], [0.005, 11.096, 0.023], [0.115, 0.02, 10.898]], "positions_angstrom": {"Ga1": [1.98, 8.16, 0.97], "Ga2": [5.51, 4.21, 3.62], "Ga3": [10.78, 1.68, 2.45], "Ga4": [3.16, 4.22, 8.77], "Ga5": [2.85, 0.72, 4.8], "Ga6": [7.01, 8.14, 6.9], "Ga7": [9.15, 3.21, 10.74], "Ga8": [-0.01, 5.17, 2.72], "Ga9": [3.76, 7.09, 9.47], "Ga10": [5.55, 5.18, 7.57], "Ga11": [4.86, 7.73, 2.02], "Ga12": [4.9, 6.99, 5.09], "Ga13": [1.64, 10.48, 9.37], "Ga14": [3.97, 1.52, 7.95], "Ga15": [0.06, 2.41, 5.04], "In16": [0.74, 5.44, 10.12], "In17": [9.33, 0.13, 10.84], "In18": [3.83, 9.48, 6.91], "In19": [6.89, 8.58, 10.39], "In20": [1.81, 6.89, 6.87], "In21": [9.7, 8.4, 8.48], "In22": [9.42, 7.43, 0.89], "In23": [0.25, 2.29, 8.01], "In24": [10.63, 9.72, 3.07], "In25": [7.03, 9.74, 2.78], "In26": [8.84, 0.07, 5.67], "In27": [7.78, 1.88, 2.81], "In28": [2.65, 11.22, 1.82], "In29": [6.36, 1.34, 10.68], "In30": [6.59, 5.05, 0.94], "O31": [7.24, 0.03, 4.24], "O32": [2.4, 2.44, 8.46], "O33": [6.36, 2.83, 1.26], "O34": [9.89, 6.07, 4.13], "O35": [5.69, 9.21, 1.35], "O36": [6.45, 10.56, 9.72], "O37": [4.61, 5.48, 9.2], "O38": [4.25, 0.77, 0.54], "O39": [7.52, 0.29, 1.38], "O40": [4.84, 8.38, 10.06], "O41": [3.23, 7.75, 5.34], "O42": [2.32, 6.85, 10.66], "O43": [8.4, 1.73, 9.76], "O44": [2.53, 4.11, 10.57], "O45": [-0.14, 0.96, 6.41], "O46": [4.26, 1.05, 6.19], "O47": [8.71, 8.5, 2.8], "O48": [10.74, 3.49, 9.83], "O49": [7.59, 7.55, 8.59], "O50": [2.96, 8.03, 8.11], "O51": [9.97, 6.67, 9.68], "O52": [7.92, 4.44, 10.33], "O53": [2.38, 10.36, 5.8], "O54": [7.41, 1.24, 6.77], "O55": [4.79, 6.08, 1.21], "O56": [9.07, 9.21, 10.45], "O57": [1.63, 5.49, 5.31], "O58": [1.62, 2.02, 1.53], "O59": [10.26, 9.62, 5.09], "O60": [10.41, 0.04, 1.59], "O61": [4.02, 0.57, 3.37], "O62": [1.85, 5.41, 2.53], "O63": [0.33, 8.14, 1.71], "O64": [2.05, 2.44, 4.96], "O65": [2.31, 9.88, 11.06], "O66": [9.35, 2.55, 1.52], "O67": [4.03, 3.65, 2.54], "O68": [5.84, 9.59, 6.77], "O69": [3.09, 8.12, 2.42], "O70": [3.36, 10.88, 8.65], "O71": [6.24, 2.58, 4.07], "O72": [5.53, 6.85, 6.8], "O73": [7.85, 7.39, 5.49], "O74": [10.42, 3.55, 6.54], "O75": [10.58, 7.14, 6.85], "O76": [5.79, 7.75, 3.66], "O77": [4.19, 3.95, 7.16], "O78": [1.3, 11.23, 3.43], "O79": [8.48, 9.68, 7.24], "O80": [10.24, 5.44, 1.14], "O81": [9.61, 1.44, 4.08], "O82": [7.25, 4.56, 7.67], "O83": [7.41, 6.98, 0.69], "O84": [0.5, 0.83, 9.68], "O85": [4.46, 5.23, 4.71], "O86": [0.61, 9.52, 8.22], "O87": [7.01, 5.08, 3.0], "O88": [1.76, 5.32, 8.25], "O89": [5.48, 2.07, 8.86], "O90": [0.21, 3.41, 3.37], "Zn91": [6.93, 10.81, 7.91], "Zn92": [4.45, 10.25, 10.31], "Zn93": [3.23, 5.01, 1.14], "Zn94": [7.74, 6.73, 3.68], "Zn95": [10.51, 5.32, 5.87], "Zn96": [1.59, 2.38, 10.54], "Zn97": [7.19, 2.69, 8.01], "Zn98": [9.67, 7.8, 5.23], "Zn99": [2.2, 3.36, 3.05], "Zn100": [2.99, 4.13, 5.66], "Zn101": [5.96, 1.13, 5.34], "Zn102": [4.82, 1.91, 2.2], "Zn103": [8.26, 5.74, 8.96], "Zn104": [2.43, 6.71, 3.83], "Li105": [0.63, 10.22, 6.4]}}, "gap_in_hse06_ev": 2.77, "gap_in_r2scan_ev": 1.54, "levels": [{"charges": "0/−1", "above_valence_edge_in_hse06_ev": 0.94, "below_conduction_edge_in_hse06_ev": 1.83, "above_valence_edge_in_r2scan_ev": 0.29, "notes_on_hse06": ["Here the spin changes on the atoms beside the Li, and hardly on the Li itself."]}], "vertical_levels": [{"from_charge": "0", "to_charge": "−1", "above_valence_edge_in_hse06_ev": 2.25, "below_conduction_edge_in_hse06_ev": 0.52}], "states_in_hse06": [{"charge": "0", "unpaired_electrons": 1, "carriers": "on or beside the defect", "lowest_of_the_charges_tried_at_fermi_levels": "below 0.94 eV", "formation_energy_in_r2scan_ev": 0.49, "bonds_of_the_added_Li": "O at 1.90, O at 1.91, O at 1.92, O at 1.98 Å", "atoms_with_most_spin": [{"atom": "O53", "spin": 0.83, "from_the_added_atom_angstrom": 1.9, "bonds": "Ga at 1.90, Li at 1.90, In at 2.12 Å"}], "other_minima": [{"uncorrected_energy_over_this_in_hse06_ev": -0.19, "unpaired_electrons": 1, "carriers": "some trapped elsewhere in the film"}, {"uncorrected_energy_over_this_in_hse06_ev": 0.29, "unpaired_electrons": 1}, {"uncorrected_energy_over_this_in_hse06_ev": 0.68, "unpaired_electrons": 1}], "unpaired_electrons_tried_in_either_method": [1], "starts": {"HSE06": 4, "r²SCAN": 9}, "largest_force_ev_per_angstrom": 0.047, "relaxed_positions_of_atoms_that_moved_over_0.15_angstrom": {"Ga3": [10.69, 1.82, 2.42], "O53": [2.38, 10.45, 5.93], "O78": [1.58, 10.89, 3.49], "Zn97": [7.08, 2.73, 7.83]}}, {"charge": "−1", "unpaired_electrons": 0, "lowest_of_the_charges_tried_at_fermi_levels": "above 0.94 eV", "formation_energy_in_r2scan_ev": 0.79, "correction_included_in_hse06_ev": 0.25, "bonds_of_the_added_Li": "O at 1.78, O at 1.96, O at 1.98, O at 2.01 Å", "unpaired_electrons_tried_in_either_method": [0], "starts": {"HSE06": 2, "r²SCAN": 8}, "largest_force_ev_per_angstrom": 0.021}]}